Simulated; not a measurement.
{"formula": "SrCd2P2", "space_group": "P-3m1", "property": "quasiparticle band gap", "method": {"name": "G₀W₀ from r²SCAN, without phonons or spin–orbit coupling, but for the values that name the coupling", "program": "dft", "known_error": "In our tests on 44 semiconductors without heavy atoms, none an oxide, G₀W₀ from r²SCAN missed the measured band gap by 0.15 eV on average, and was more often too wide."}, "notes": ["For the gap with spin–orbit coupling, each band edge is moved as the coupling moves it in r²SCAN.", "The DFT code gives the quasiparticle levels, and our own scripts extrapolate them in plane waves and k-points and interpolate them onto a denser mesh of k-points."], "values": {"band_gap_eV": 1.5, "gap_type": "direct", "valence_top_at": "Γ", "conduction_bottom_at": "Γ", "least_direct_gap_eV": 1.5, "numerical_error_eV": 0.06, "quasiparticle_weight_at_valence_top": 0.76, "quasiparticle_weight_at_conduction_bottom": 0.79, "gap_between_the_same_states_in_r²SCAN_eV": 1.22, "gap_between_the_same_states_with_bare_exchange_eV": 6.3, "band_gap_with_spin_orbit_eV": 1.49, "least_direct_gap_with_spin_orbit_eV": 1.49}, "structure": {"cell": {"a": 4.355, "c": 7.301}, "sites": [["Sr", "1a", 0, 0, 0], ["Cd", "2d", "1/3", "2/3", 0.3652], ["P", "2d", "1/3", "2/3", 0.7457]], "relaxed_in": "r²SCAN", "starting_structure": "a calculated one from the Materials Project"}, "measured": ["The measured band gap is 1.29 eV, a direct gap, at 298 K, by photoluminescence, on a powder, taken here to be of the form with space group P-3m1 (Pike et al., Chemistry of Materials, 2025).", "A measured gap includes the effects of vibrations and of spin–orbit coupling, which usually narrow it, and an optical one is lower again by the exciton's binding. Where the gap is indirect, a value that isn't said to be direct or indirect may be the lowest direct gap."], "ground_state": {"method": "r²SCAN", "program": "dft", "energy_above_hull_meV_per_atom": 0, "band_gap_eV": 1.22, "magnetic_order": "none"}, "notes_on_the_results": {"notes": ["On 144 k-points, with the screening and the empty bands cut off at 100 eV, G₀W₀'s gap is an unconverged 1.44 eV. Extrapolating the mesh, from 72 and 144 points, changes that by +0.02 eV. Extrapolating the basis, by runs with harder PAW files and cutoffs of up to 260 eV on a coarser mesh, and by a remainder that is fitted to higher cutoffs in small cells, changes it by +0.05 eV. The numerical error is about ±0.06 eV, mostly from the basis.", "Spin–orbit coupling changes r²SCAN's gap by under 0.02 eV."]}, "run_times": {"this_property": ["G₀W₀@r²SCAN quasiparticle energies with their ground state, 5 runs (5 atoms): from 5 s (2×2×2 k-mesh, 302 bands, 100 eV screening cutoff) to 31 s (2×2×2 k-mesh, 1,172 bands, 260 eV screening cutoff) on 4 vCPUs (AMD EPYC), summing to 70 s.", "G₀W₀@r²SCAN quasiparticle energies with their ground state (5 atoms, 144 k-points, 302 bands, 100 eV screening cutoff): 16 s on 16 vCPUs (AMD EPYC).", "r²SCAN single point with band energies (5 atoms, 108 k-points, bands at 26 k-points): 5 s on 4 vCPUs (AMD EPYC).", "r²SCAN+SOC single point with band energies (5 atoms, 108 k-points, with a search for the band edges over many further k-points): 6 s on 16 vCPUs (AMD EPYC).", "Together these used 11 vCPU-minutes."]}}